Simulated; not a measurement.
{"formula": "PrO", "space_group": "Fm-3m", "property": "relaxed structure and formation energy", "method": {"name": "r²SCAN", "program": "our DFT code", "known_error": "On compounds of trivalent lanthanides with 4f in the core in our tests, it missed measured volumes by 1.5% and five formation enthalpies by 0.1 eV per atom on average. Its competing phases and elements may have used any of our builds. Put on one zero, their energies agreed within 0.13 meV per atom in nine of ten, but about one magnetic run in fifty ended in another state."}, "notes": ["A learned potential took the relaxation's first steps, and DFT finished it. No distortion of lower symmetry was looked for, except any that an order of spins or orbitals brings, so the crystal may be unstable against one.", "The hull is built from a list of measured and predicted phases of these elements, in the same method. Most of those were relaxed by a learned potential and then loosely by DFT, which in a few left the potential's cell as it was.", "The states at the Fermi level are averaged over about 0.1 eV.", "The formation energy is relative to double hcp Pr and O₂ molecules.", "Our list of phases has no other structure of this formula, so none was compared.", "Pr is calculated as trivalent, with its 4f electrons held in the core, so their moment and levels are left out. Its PAW file is pslibrary's, regenerated with an added f projector that was set by agreement with VASP.", "Holding 4f in the core leaves false steps in formation energy from one lanthanide to the next. In our tests against measurement, and relative to La₂O₃, the sesquioxides in plain r²SCAN are bound too weakly by 0.4 eV for each Pr, 0.25 for Nd and 0.1 for Sm, and too strongly by up to 0.1 for Tb to Er and 0.2 for Tm. Gd's and Lu's, with 4f in the valence, are 0.15 and 0.2 too weak on that scale. The steps are smaller in alloys. The energy above the hull mostly cancels these steps. A frozen 4f shell overstates the lanthanides' contraction."], "structure": {"cell": {"a": 5.088}, "sites": [["Pr", "4a", 0, 0, 0], ["O", "4b", 0.5, 0.5, 0.5]], "relaxed_in": "r²SCAN", "before_relaxation": {"source": "a calculated one from the Materials Project", "space_group": "Fm-3m", "cell": {"a": 5.079}, "sites": [["Pr", "4a", 0, 0, 0], ["O", "4b", 0.5, 0.5, 0.5]]}}, "values": {"formation_energy_eV_per_atom": -2.901, "energy_above_hull_meV_per_atom": 56, "band_gap_eV": 0.0, "states_at_fermi_level_per_eV_per_atom": 0.39, "unenhanced_sommerfeld_coefficient_mJ_per_K2_per_mol_of_atoms": 0.93, "density_g_per_cm3": 7.91, "volume_Å3_per_atom": 16.46, "magnetic_order_without_4f_moments": "none", "dimensions_of_bonding": 3, "is_polar": false, "nearest_neighbours_Å": {"Pr–O": 2.54}, "neighbours": {"Pr": "6 O at 2.54 Å [PrO₆ octahedron]", "O": "6 Pr at 2.54 Å"}, "shortest_distances_of_other_pairs_Å": {"Pr–Pr": 3.6}, "lowest_mixture_of_other_formulas": [{"formula": "Pr2O3", "space_group": "Ia-3", "share_of_atoms": 0.833, "formation_energy_eV_per_atom": -3.548, "structure_is_from": "the Materials Project"}, {"formula": "Pr", "share_of_atoms": 0.167}], "energy_above_that_mixture_meV_per_atom": 56}, "notes_on_the_results": {"notes": ["Through its 6 O, Pr shares edges with 12 Pr, and corners with 6 Pr (Pr–O–Pr 180°).", "The relaxed crystal is itself among the listed phases, one from the Materials Project, and the Materials Project or the COD lists a sample in its space group.", "No lower state came from starting with parallel spins."]}, "run_times": {"relaxation_and_ground_state": ["Our DFT code, r²SCAN single point, 4 runs (2 atoms): from 4 s (7×7×7 k-mesh, spin-polarised) to 7 s (8×8×8 k-mesh, spin-polarised, light settings) on 4 vCPUs (AMD EPYC), summing to 21 s.", "Our DFT code, r²SCAN relaxation, 2 runs (2 atoms): 7 s (14×14×14 k-mesh, 5 steps) and 15 s (19×19×19 k-mesh, 4 steps) on 4 vCPUs (AMD EPYC).", "Our DFT code, r²SCAN single point with band energies (2 atoms, 11×11×11 k-mesh, bands at 199 k-points): 6 s on 4 vCPUs (AMD EPYC).", "Together these used 3.3 vCPU-minutes."]}}